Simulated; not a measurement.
{"formula": "CrRh5Zn4", "space_group": "P4/mmm", "property": "altermagnetism and spin splitting", "method": {"name": "r²SCAN", "program": "dft", "known_error": "Its classing of a given order agreed with a second analysis for all 137 antiferromagnets in our tests, so it is as sure as the calculated order and structure."}, "notes": ["In the calculated order, spins are opposed in all of the Cr–Cr pairs at 2.98 Å and in none at 4.22 Å. The real crystal's pattern can be another.", "The remaining notes are on the crystal's structure and ground state.", "r²SCAN puts the magnetic metals Cr, Fe and Co too low in energy beside many of their compounds, so one that has been made can seem unstable, most of all where that element is among its competing phases.", "r²SCAN can give a metal moments that are too large, or that the real one lacks, and can choose the wrong order."], "structure": {"cell": {"a": 2.984, "c": 14.993}, "sites": [["Cr", "1a", 0, 0, 0], ["Rh", "1d", 0.5, 0.5, 0.5], ["Rh", "2h", 0.5, 0.5, 0.0998], ["Rh", "2h", 0.5, 0.5, 0.3004], ["Zn", "2g", 0, 0, 0.2031], ["Zn", "2g", 0, 0, 0.4006]], "relaxed_in": "r²SCAN", "starting_structure": "a calculated one from the Alexandria database"}, "values": {"is_altermagnet": false, "largest_spin_moment_within_a_sphere_μB": 2.63}, "ground_state": {"method": "r²SCAN", "program": "dft", "energy_above_hull_meV_per_atom": 17, "magnetic_order": "antiferromagnetic"}, "notes_on_the_results": {"notes": ["It isn't an altermagnet, since a translation takes one spin's atoms to the other's, which makes the two spins' bands the same at every k-point. None of the orders that were searched is one."]}}